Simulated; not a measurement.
{"formula": "Sc6PSe2S3", "space_group": "C2/m", "property": "electric field gradients and quadrupole couplings", "method": {"name": "r²SCAN", "program": "dft", "known_error": "In our tests on 74 crystals, 83 quadrupole couplings of various elements lay typically 10% from the measured ones, and within 25% four times in five, though small ones can be far off."}, "notes": ["The gradients are for atoms at rest. Vzz is the tensor's principal value of largest size. A coupling is the size of eQVzz/h, for the isotope's tabulated quadrupole moment Q (Stone, IAEA, INDC(NDS)-0833, 2021). A site's number counts its element's sites in the structure's order."], "caution": "Some of these results are doubtful; see the notes after them.", "structure": {"cell": {"a": 6.524, "b": 11.3, "c": 6.49, "beta": 109.56}, "sites": [["Sc", "4i", 0.2237, 0, 0.7414], ["Sc", "8j", 0.2416, 0.156, 0.2599], ["P", "2a", 0, 0, 0], ["Se", "4g", 0, 0.334, 0], ["S", "2d", 0, 0.5, 0.5], ["S", "4h", 0, 0.1723, 0.5]], "relaxed_in": "r²SCAN", "starting_structure": "a calculated one from the Alexandria database"}, "values": {"sites": {"Sc1": {"Vzz_1e21_V_per_m2": -1.61, "asymmetry": 0.09, "Vzz_axis": "along its bonds to P and S", "isotope": "45Sc", "quadrupole_coupling_size_MHz": 8.59, "highest_NQR_line_MHz": 1.84}, "Sc2": {"Vzz_1e21_V_per_m2": -1.45, "asymmetry": 0.15, "Vzz_axis": "along its bonds to P and S", "isotope": "45Sc", "quadrupole_coupling_size_MHz": 7.69, "highest_NQR_line_MHz": 1.64}, "P": {"Vzz_1e21_V_per_m2": -0.28, "asymmetry": 0.35}, "Se": {"Vzz_1e21_V_per_m2": 0.69, "asymmetry": 0.25}, "S1": {"Vzz_1e21_V_per_m2": 2.11, "asymmetry": 0.15, "isotope": "33S", "quadrupole_coupling_size_MHz": 3.54, "highest_NQR_line_MHz": 1.78}, "S2": {"Vzz_1e21_V_per_m2": -1.4, "asymmetry": 0.68, "isotope": "33S", "quadrupole_coupling_size_MHz": 2.35, "highest_NQR_line_MHz": 1.26}}}, "ground_state": {"method": "r²SCAN", "program": "dft", "energy_above_hull_meV_per_atom": 27, "magnetic_order": "none"}, "notes_on_the_results": {"notes": ["At P, Se, S1 and S2, a coarser mesh of k-points may change the gradient by up to a quarter, or by 0.04 × 10²¹ V/m² where it is small."]}, "run_times": {"this_property": ["r²SCAN single point with electric field gradients, 2 runs (12 atoms): 18 s (448 k-points) and 24 s (840 k-points) on 16 vCPUs (AMD EPYC)."]}}